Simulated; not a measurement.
{"formula": "SrAlTaO5", "space_group": "C2/c", "property": "relaxed structure and formation energy", "method": {"name": "r²SCAN", "program": "dft", "known_error": "On oxides and halides in our tests, it missed measured formation enthalpies by 0.07 eV per atom and volumes by 1% on average. Its competing phases and elements may have used any of our builds. Put on one zero, their energies agreed within 0.13 meV per atom in nine of ten, but about one magnetic run in fifty ended in another state."}, "notes": ["A learned potential took the relaxation's first steps, and DFT finished it. No distortion of lower symmetry was looked for, except any that an order of spins or orbitals brings, so the crystal may be unstable against one.", "The values with spin–orbit coupling rest on a further run, with no atom moved. All the others leave it out.", "The hull is built from a list of measured and predicted phases of these elements, in the same method. Most of those were relaxed by a learned potential and then loosely by DFT, which in a few left the potential's cell as it was.", "In our tests the cohesive energies of 22 transition metals missed by 0.4 eV per atom on average, and a compound carries its elements' errors in proportion.", "A label such as O1 counts that element's sites, in the structure's order.", "The formation energy is relative to fcc Sr (ferromagnetic in r²SCAN, unlike the real metal; the moments lower that metal by about 8 meV per Sr atom), fcc Al, bcc Ta and O₂ molecules.", "Our list of phases has no other structure of this formula, so none was compared.", "In a wide-gap oxide of Ti, V, Nb, Ta, Mo or W, the gap in r²SCAN is typically 0 to 15% below the measured edge of absorption, by our tests."], "structure": {"cell": {"a": 6.876, "b": 9.124, "c": 7.438, "beta": 114.41}, "sites": [["Sr", "4e", 0, 0.3315, 0.25], ["Al", "4e", 0, 0.6861, 0.25], ["Ta", "4a", 0, 0, 0], ["O", "4e", 0, 0.0642, 0.25], ["O", "8f", 0.0937, 0.2027, 0.6068], ["O", "8f", 0.1979, 0.4357, 0.9059]], "relaxed_in": "r²SCAN", "before_relaxation": {"source": "a calculated one from the Alexandria database", "space_group": "C2/c", "cell": {"a": 6.975, "b": 9.197, "c": 7.533, "beta": 114.85}, "sites": [["Sr", "4e", 0, 0.3304, 0.25], ["Al", "4e", 0, 0.6858, 0.25], ["Ta", "4a", 0, 0, 0], ["O", "4e", 0, 0.0629, 0.25], ["O", "8f", 0.0917, 0.2036, 0.6059], ["O", "8f", 0.1985, 0.4369, 0.9029]]}}, "values": {"formation_energy_eV_per_atom": -3.321, "energy_above_hull_meV_per_atom": 9, "cohesive_energy_eV_per_atom": 6.76, "band_gap_eV": 4.44, "gap_is_direct": false, "least_direct_gap_eV": 4.54, "density_g_per_cm3": 5.87, "volume_Å3_per_atom": 13.28, "magnetic_order": "none", "formation_energy_with_spin_orbit_eV_per_atom": -3.32, "band_gap_with_spin_orbit_eV": 4.37, "least_direct_gap_with_spin_orbit_eV": 4.46, "dimensions_of_bonding": 3, "is_polar": false, "nearest_neighbours_Å": {"Al–O": 1.77, "Ta–O": 1.95, "Sr–O": 2.44}, "neighbours": {"Sr": "9 O (7 at 2.44 to 2.73 and 2 at 3.49 Å) and 1 Al at 3.24 Å [2 more O at 3.69 Å]", "Al": "4 O at 1.77 Å [AlO₄ tetrahedron, angles 102 to 112°]", "Ta": "6 O (2 at 1.95, 2 at 1.99 and 2 at 2.01 Å) [TaO₆ octahedron]", "O1": "2 Ta at 1.95 Å (145° apart) and 1 Sr at 2.44 Å", "O2": "1 Al at 1.77 Å, 1 Ta at 2.01 Å (Al–O–Ta 129°) and 2 Sr at 2.56 and 2.73 Å", "O3": "1 Al at 1.77 Å, 1 Ta at 1.99 Å (Al–O–Ta 146°) and 2 Sr at 2.53 and 3.49 Å"}, "shortest_distances_of_other_pairs_Å": {"Al–Ta": 3.41, "Sr–Ta": 3.52, "Ta–Ta": 3.72}, "lowest_mixture_of_other_formulas": [{"formula": "Sr2AlTaO6", "space_group": "Fm-3m", "share_of_atoms": 0.417, "formation_energy_eV_per_atom": -3.372, "structure_is_from": "the Materials Project"}, {"formula": "SrTa2O6", "space_group": "Pnma", "share_of_atoms": 0.375, "formation_energy_eV_per_atom": -3.296, "structure_is_from": "the Materials Project"}, {"formula": "Al2O3", "space_group": "R-3c", "share_of_atoms": 0.208, "formation_energy_eV_per_atom": -3.308, "structure_is_from": "the Materials Project"}], "energy_above_that_mixture_meV_per_atom": 9}, "notes_on_the_results": {"notes": ["Through its 9 O, Sr shares edges with 4 Sr, 3 Al and 4 Ta, and corners with 2 Al and 2 Ta. Through its 4 O, Al shares edges with 3 Sr, and corners with 2 Sr and 4 Ta. Through its 6 O, Ta shares edges with 4 Sr, and corners with 2 Sr, 4 Al and 2 Ta (Ta–O–Ta 145°).", "The relaxed crystal is itself among the listed phases, one from Alexandria.", "No moments survive from a start with parallel spins.", "The band gap is indirect, from a point near k = (0.4, 0, −0.15) to Γ. The least direct gap lies at a point near k = (0.26, 0, 0). Here k is in the reciprocal axes of the conventional cell."]}, "run_times": {"relaxation_and_ground_state": ["The learned potential PET-MAD, first guess at the structure, which DFT may not use (16 atoms): 14 s on 4 vCPUs (AMD EPYC).", "r²SCAN single point, 2 runs (16 atoms): 11 s (30 k-points) and 17 s (45 k-points, spin-polarised) on 4 vCPUs (AMD EPYC).", "r²SCAN single point (16 atoms, 175 k-points): 10 s on 16 vCPUs (AMD EPYC).", "r²SCAN relaxation (16 atoms, 45 k-points, 5 steps): 9 s on 16 vCPUs (AMD EPYC).", "r²SCAN single point with band energies (16 atoms, 45 k-points, bands at 117 k-points): 10 s on 16 vCPUs (AMD EPYC).", "r²SCAN single point with band energies (16 atoms, 45 k-points, bands at 25 k-points): 15 s on 4 vCPUs (AMD EPYC).", "r²SCAN+SOC single point with band energies (16 atoms, 30 k-points, bands at 13 k-points): 7 s on 16 vCPUs (AMD EPYC).", "Together these used 13 vCPU-minutes."]}}